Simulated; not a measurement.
{"formula": "MgHf2CoIr2Al2", "space_group": "P-4m2", "property": "Mössbauer parameters", "of": {"nucleus": "193Ir"}, "method": {"name": "r²SCAN", "program": "dft", "known_error": "These runs use the DFT code's usual PAW data, as the ground state did."}, "notes": ["The hyperfine field rests on the calculated magnetic order, leaves out its orbital and dipolar parts, which can be as large, and isn't given as a value. It has hardly been tested at this nucleus, and may be several times off.", "Spin–orbit coupling is left out, which can move the gradients at and beside Hf and Ir. In our tests it moved some heavy elements' by next to nothing, and Bi's in Bi₂Se₃ by over half.", "The gradients are those of the magnetic state, whose order, uneven filling of the orbitals or slight distortion can give a site a gradient or an asymmetry that the structure's symmetry forbids.", "The remaining notes are on the crystal's structure and ground state.", "r²SCAN puts the magnetic metals Cr, Fe and Co too low in energy beside many of their compounds, so one that has been made can seem unstable, most of all where that element is among its competing phases.", "r²SCAN can give a metal moments that are too large, or that the real one lacks, and can choose the wrong order."], "values": {"sites": {"Ir1": {"isomer_shift_mm_per_s": 0.94, "quadrupole_splitting_mm_per_s": 2.05, "Vzz_1e21_V_per_m2": 13.3, "asymmetry": 0, "Vzz_axis": "along c", "contact_hyperfine_field_T": null}, "Ir2": {"isomer_shift_mm_per_s": 1.22, "quadrupole_splitting_mm_per_s": -2.34, "Vzz_1e21_V_per_m2": -15.2, "asymmetry": 0, "Vzz_axis": "along c", "contact_hyperfine_field_T": null}}, "mean_isomer_shift_mm_per_s": 1.08}, "structure": {"cell": {"a": 4.441, "c": 6.351}, "sites": [["Mg", "1a", 0, 0, 0], ["Hf", "2g", 0, 0.5, 0.2607], ["Co", "1c", 0.5, 0.5, 0.5], ["Ir", "1b", 0.5, 0.5, 0], ["Ir", "1d", 0, 0, 0.5], ["Al", "2g", 0, 0.5, 0.7402]], "relaxed_in": "r²SCAN", "starting_structure": "a calculated one from the Open Quantum Materials Database"}, "ground_state": {"method": "r²SCAN", "program": "dft", "energy_above_hull_meV_per_atom": 59, "magnetic_order": "antiferromagnetic"}, "notes_on_the_results": {"notes": ["The parameters are for atoms at rest. Velocities are for the γ ray of 73 keV. The splitting has the sign of eQVzz, for the ground level's tabulated quadrupole moment Q of +751 mb (Stone, IAEA, INDC(NDS)-0833, 2021). A site's number counts its element's sites in the structure's order.", "At Ir1 the calculation gives a contact hyperfine field of size 30.2 T.", "At Ir2 the calculation gives a contact hyperfine field of zero.", "By Löwdin's projections in the DFT code, Ir1's d orbitals hold 8.08 electrons, and dxy + dx²−y² − (dxz + dyz)/2 − dz² is +0.04, with z along the axis of Vzz; Ir2's d orbitals hold 8.03 electrons, and dxy + dx²−y² − (dxz + dyz)/2 − dz² is −0.03, with z along the axis of Vzz. These counts move charge from anions to cations, so they compare only between sites with like neighbours, and to about 0.03 electron. A positive imbalance makes Vzz more positive, but uneven p orbitals, which aren't counted, often outweigh it.", "The isomer shift is against Ir metal, from the density at the nucleus by a straight line that is fitted to the measured shifts of 7 sites. So few sites make the known error itself unsure, and five of them are complex ions, which we calculated in salts of our own choice."]}, "run_times": {"this_property": ["r²SCAN single point with electric field gradients (16 atoms, 686 k-points, spin-polarised): 71 s on 16 vCPUs (AMD EPYC).", "r²SCAN single point with electric field gradients on a coarser k-mesh as a check (16 atoms, 360 k-points, spin-polarised): 15 min on 4 vCPUs (Intel Xeon).", "r²SCAN single point (16 atoms, 360 k-points, spin-polarised): 52 s on 16 vCPUs (Intel Xeon).", "Together these used 94 vCPU-minutes."]}}